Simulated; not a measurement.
{"step": "dmpd* → CH3C(CH2)CC(CH2)CH3* + H*", "abbreviations": {"dmpd": "2,4-dimethylpentadienyl, C7H11"}, "face": "Ru(10-11)", "about": "Part of a network of reactions for the thermal atomic layer deposition of Ru on itself. The slab was cut from the crystal at rev-vdW-DF2's lattice (a = 2.711, c = 4.276 Å), and is 6.5 Å thick, with its lowest 50% of atoms held. In rev-vdW-DF2 its surface energy is 10% above that of the lowest face that was tried, (0001). In rev-vdW-DF2's tests of this slab with Cl, CO and an adatom, a finer k-mesh than the energies' moved an energy of adsorption by up to 0.02 eV (1.0%), a wider cell (where the site was the same) by 0.008 eV (0.4%), and more held layers by 0.09 eV (4.8%), where the percentages are of those energies' mean size.", "method": "Plane-wave PAW DFT in our DFT code. rev-vdW-DF2 made the structures and vibrations, from starts that learned potentials proposed, and r²SCAN+rVV10, optB88-vdW and RPBE are single points on those structures. optB88-vdW is close kin to rev-vdW-DF2, so their agreement shows little, and RPBE has no dispersion, so it binds large fragments too weakly. A star marks what is adsorbed. Each fragment is alone in its cell on a clean face, where a film that grows is crowded and rough. Energies are electronic, with no zero-point energy unless they say so. The slab is Ru56, with its lowest 28 atoms held, in a cell of 0.93 nm² by 25 Å, with a dipole correction. Its k-mesh is 2×2 shifted for structures and 3×3 for energies, which are extrapolated from a Gaussian smearing of 0.2 eV. Each energy had a search for lower electronic states. rev-vdW-DF2's also tested for a magnet, and the other methods have spin only where it found one. Wavenumbers are with the slab held still, so by the reduced mass the stretch of a bond to one of its atoms is too low, by up to about half where that atom is much the lighter. Reactants and products are each at their lowest found, and apart, from runs that aren't among those timed here. Atoms count as bonded within 1.22 times the sum of their covalent radii plus 0.1 Å, and hollows of different stacking aren't told apart.", "search": "The learned potential PET-MAD began 18 scans and 40 guesses with the bonds half made, and refined the lowest, which it also tried at 24 other places. Another learned potential climbed from 32 copies of the lowest tops. DFT tried 2 of the lowest paths, and a lower one may exist. Moves between sites and conformers are taken to be faster than the step. One calculator jumped between all these structures, which is the likely cause of any warning on its trajectory's energy.", "known_errors": ["Against 15 barriers of small molecules on Ru, Rh, Ir and NiAl, derived from measurements (three are those of functionals that match molecular beams, one of them RPBE), the mean absolute error was 0.41 eV (46% of the mean size) in rev-vdW-DF2, 0.50 (55%) in r²SCAN+rVV10, 0.35 (39%) in optB88-vdW and 0.16 (18%) in RPBE. On average rev-vdW-DF2 put the 7 from the gas 0.56 eV (77%) too low, the 5 splittings on the surface 0.29 eV (31%) too low and the 3 recombinations 0.28 eV (22%) too high. In rev-vdW-DF2, 29 differences between them of over 0.2 eV (0.87 on average) were 58% off, and 86% had the right sign. So rev-vdW-DF2 missed our pass mark (0.2 eV and 25%, with differences under 50% off and 85% right in sign). RPBE met it. Trends between faces are barely tested. No measured case had a halogen, a precursor or a large ligand, or was on Mo or a silicide.", "A random 162 steps were searched again on PET-MAD alone, about three times as hard and from another seed. In rev-vdW-DF2 its top was over 0.1 eV lower (about 14% of a typical barrier) in 24, and that much higher in 11. Only 10 of the lower ones were converged saddles that lead to the products, and those were at most 0.5 eV lower.", "As a test of the program alone, VASP made r²SCAN+rVV10 single points on the same structures for 1099 steps of smaller fragments without spin. Its barriers differed from our DFT code's by a mean 0.004 eV (0.6% of their mean size), and by at most 0.03."], "outcome": "The top is a saddle that was converged on DFT's forces, with a negative curvature along its mode. DFT relaxations from its two sides gave the structures before and after it. Those could stop at 0.05 eV/Å, so either may be a shelf and no true minimum.", "top_above_the_reactants_eV": {"rev-vdW-DF2": 0.29, "r²SCAN+rVV10": 0.31, "optB88-vdW": 0.34, "RPBE": 0.33, "range": "0.05 eV, 16% of their mean size (0.05 eV without RPBE)"}, "reaction_energy_eV": {"rev-vdW-DF2": -0.41, "r²SCAN+rVV10": -0.45, "optB88-vdW": -0.39, "RPBE": -0.42, "range": "0.06 eV, 14% of their mean size (0.06 eV without RPBE)", "signs": "agree"}, "rates": {"about": "By transition-state theory, at kT/h over the highest in free energy of the top and the two sides, with no tunnelling, diffusion or count of equivalent paths. Where two fragments meet, a constant is per site, and is to be multiplied by both coverages. The adsorbate's atoms vibrate harmonically on a rigid slab, with imaginary modes and those under 50 cm⁻¹ raised to that, which understates the entropy of what is loosely bound.", "°C": [200, 300, 400], "forward": {"rev-vdW-DF2_zero_point_change_to_the_top_eV": -0.12, "rev-vdW-DF2_prefactor_over_the_top_at_300_°C_per_s": "1.1e+13", "log10_rate_constant_per_s": {"rev-vdW-DF2": [11.2, 11.5, 11.8], "r²SCAN+rVV10": [10.9, 11.4, 11.7], "optB88-vdW": [10.7, 11.2, 11.5], "RPBE": [10.8, 11.2, 11.6], "range": [0.5, 0.3, 0.3], "range_without_RPBE": [0.5, 0.3, 0.3]}}, "backward": {"rev-vdW-DF2_zero_point_change_to_the_top_eV": 0.01, "rev-vdW-DF2_prefactor_over_the_top_at_300_°C_per_s": "6.5e+12", "log10_rate_constant_per_s": {"rev-vdW-DF2": [5.2, 6.5, 7.5], "r²SCAN+rVV10": [4.6, 6.1, 7.1], "optB88-vdW": [5.0, 6.4, 7.4], "RPBE": [4.7, 6.1, 7.2], "range": [0.6, 0.4, 0.4], "range_without_RPBE": [0.6, 0.4, 0.4]}}}, "in_rev-vdW-DF2": {"apart": {"dmpd*": "C to 2 Ru (×3); H to 1 Ru (×3); C to 1 Ru (×2)", "CH3C(CH2)CC(CH2)CH3*": "C to 2 Ru (×3); H to 1 Ru (×2); C to 1 Ru (×2)", "H*": "H to 3 Ru"}, "along_the_path": {"before": {"eV_against_the_top_on_the_structures_mesh": -0.28, "parting_C9–H10_Å": 1.17, "bonded": "C to 2 Ru (×3); H to 1 Ru (×3); C to 1 Ru (×2)"}, "top": {"eV_against_the_top_on_the_structures_mesh": 0.0, "parting_C9–H10_Å": 1.63, "bonded": "C to 2 Ru (×3); H to 1 Ru (×3); C to 1 Ru"}, "after": {"eV_against_the_top_on_the_structures_mesh": -0.63, "parting_C9–H10_Å": 2.94, "bonded": "C to 2 Ru (×3); H to 1 Ru (×2); C to 1 Ru; H to 3 Ru"}}, "at_the_top": {"bonds_to_the_slab_Å": {"C1–Ru(s)": [2.21, 2.35], "H2–Ru(s)": [1.98], "C4–Ru(s)": [2.13], "C9–Ru(s)": [2.12, 2.2], "H10–Ru(s)": [1.67], "C12–Ru(s)": [2.15, 2.35], "H14–Ru(s)": [1.95]}, "own_bonds_Å": {"C1–H2": 1.14, "C1–C4": 1.45, "C4–C5": 1.51, "C4–C9": 1.49, "C9–C11": 1.44, "C11–C12": 1.46, "C12–H14": 1.15, "C11–C15": 1.51}, "bader_charge_e": -0.72, "bader_charges_e": {"C1": -0.23, "C4": -0.07, "C5": 0.03, "C9": -0.25, "C11": -0.06, "C12": -0.24, "C15": 0.03}, "work_function_eV": {"clean": 5.2, "with_it": 4.06}, "d_band_centre_of_the_bonded_atoms_when_clean_eV": -1.38, "largest_move_of_a_slab_atom_Å": 0.15, "wavenumbers_cm-1": "804i 105 111 124 157 165 200 210 235 286 316 335 387 425 486 497 553 581 603 660 704 763 850 928 955 958 987 996 1013 1069 1091 1175 1194 1238 1322 1343 1350 1353 1388 1417 1419 1426 1432 1806 2392 2481 2894 2913 2958 2995 2998 3008 3036 3045", "structure_Å": "C1 0.00 0.00 1.87; H2 -0.52 1.02 1.92; H3 0.92 0.01 2.46; C4 -0.86 -1.16 2.03; C5 -0.51 -2.19 3.08; H6 0.58 -2.26 3.23; H7 -0.89 -3.19 2.80; H8 -0.97 -1.92 4.05; C9 -2.22 -1.18 1.45; H10 -2.58 -2.77 1.45; C11 -3.40 -0.54 1.98; C12 -4.72 -1.15 1.80; H13 -5.49 -0.79 2.49; H14 -4.69 -2.30 1.92; C15 -3.26 0.51 3.06; H16 -4.17 1.13 3.12; H17 -2.41 1.18 2.89; H18 -3.13 0.01 4.03; Ru(s) 0.01 -1.30 0.09; Ru(s) -0.08 1.47 0.04; Ru(s) -2.32 -2.63 -0.19; Ru(s) -2.34 0.06 -0.27; Ru(s) -5.01 -2.66 0.02; Ru(s) -5.00 0.09 0.06"}}, "run_times": ["a search for a fragment's poses with the learned potential PET-MAD (74 atoms): 509 s on 16 vCPUs (Intel Xeon).", "a search for a step's saddles with the learned potential PET-MAD (74 atoms): 590 s on 16 vCPUs (AMD EPYC).", "rev-vdW-DF2 search for a saddle and its ends in our DFT code, with the learned potential PET-MAD choosing the steps (74 atoms): 516 s on 16 vCPUs (AMD EPYC).", "rev-vdW-DF2 relaxation of a slab in our DFT code (56 atoms): 27 s on 16 vCPUs (AMD EPYC).", "rev-vdW-DF2 single point on a slab in our DFT code, with a search for lower electronic states, 3 runs (56 to 74 atoms): 19 to 910 s each on 16 vCPUs (AMD EPYC, Intel Xeon).", "r²SCAN+rVV10 single point on a slab in our DFT code, with a search for lower electronic states, 2 runs (56 to 74 atoms): 107 to 267 s each on 16 vCPUs (AMD EPYC, Intel Xeon).", "optB88-vdW single point on a slab in our DFT code, with a search for lower electronic states, 2 runs (56 to 74 atoms): 68 to 71 s each on 16 vCPUs (AMD EPYC, Intel Xeon).", "RPBE single point on a slab in our DFT code, with a search for lower electronic states, 2 runs (56 to 74 atoms): 29 to 41 s each on 16 vCPUs (AMD EPYC).", "searches for saddles and their ends with a learned potential, and not DFT (74 atoms): 19 s on one shared H100.", "rev-vdW-DF2 force constants of an adsorbate by finite differences in our DFT code, 3 runs (74 atoms): 1,038 to 1,806 s each on 16 vCPUs (Intel Xeon)."]}